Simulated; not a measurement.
{"formula": "Bi2CuO4", "space_group": "P4/ncc", "property": "band gap and magnetic moments under pressure", "method": {"name": "r²SCAN, from cells of slightly less and more volume with the shape and atoms relaxed, at 0 K", "program": "dft", "known_error": "In our tests of r²SCAN on nine mostly stiff crystals without moments, the gap's dE/d ln V was on average 1.0 eV from the measured one and its dE/dP 7 meV per GPa, though a soft crystal's error per GPa can be many times that, and those tests say nothing of a magnet's slopes."}, "notes": ["The slopes leave out spin–orbit coupling, which can change them.", "The remaining notes are on the crystal's structure and ground state.", "r²SCAN can choose the wrong magnetic order, or give one to a crystal that really has none."], "caution": "Some of these results are doubtful; see the notes after them.", "structure": {"origin_choice": 2, "cell": {"a": 8.497, "c": 5.849}, "sites": [["Bi", "8f", 0.0815, 0.9185, 0.25], ["Cu", "4c", 0.25, 0.25, 0.0772], ["O", "16g", 0.0488, 0.1439, 0.0895]], "relaxed_in": "r²SCAN", "starting_structure": "a measured one from the Crystallography Open Database"}, "values": {"gap_slope_with_pressure_meV_per_GPa": -13.8, "gap_slope_with_log_volume_eV": 0.85, "least_direct_gap_slope_with_log_volume_eV": 0.82, "log_moment_slope_with_log_volume": 0.0, "hydrostatic_bulk_modulus_GPa": 61.2}, "ground_state": {"method": "r²SCAN", "program": "dft", "energy_above_hull_meV_per_atom": 0, "band_gap_eV": 1.32, "band_gap_with_spin_orbit_eV": 1.28, "magnetic_order": "antiferromagnetic"}, "notes_on_the_results": {"notes": ["With 2% less and more volume (steps of 0.02 in ln V), and the shape and atoms relaxed, in the same magnetic order, the pressure changes by +1.31 and −1.14 GPa, which is a bulk modulus of 61.2 GPa. Each 1% of volume changes a by 0.33% and c by 0.35%.", "The r²SCAN gap changes by −17 meV when squeezed and by +17 meV when stretched, so dE/d ln V is 0.85 eV and dE/dP is −13.8 meV per GPa.", "The least direct gap changes by −17 meV when squeezed and by +16 meV when stretched, so its dE/d ln V is 0.82 eV and its dE/dP is −13.4 meV per GPa.", "The integral of the spin density's size, which is 0.15 μB per atom, changes by −0.02% when squeezed and by −0.01% when stretched, so d ln m/d ln V is 0.00.", "A slope of under 1 eV in the volume is within the method's error, so even its sign is unsure.", "The remaining notes are on the crystal's structure and ground state.", "Without a U, the gap in r²SCAN of a compound with moments on an open d shell can be several times too narrow."]}, "run_times": {"this_property": ["r²SCAN relaxation in a fixed cell, 7 runs (28 atoms, 90 k-points, spin-polarised): from 42 s (1 step) to 5.2 min (4 steps) on 16 vCPUs, summing to 16 min.", "r²SCAN single point with band energies, 3 runs (28 atoms, 90 k-points, bands at 34 k-points, spin-polarised): 52 s to 2.0 min each on 16 vCPUs, summing to 3.8 min.", "Together these used 5.4 vCPU-hours."]}}